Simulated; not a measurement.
{"formula": "Bi3InTa4O16", "space_group": "P1", "property": "Seebeck coefficient against doping and temperature", "of": {"carriers": "holes"}, "method": {"name": "Boltzmann equation at a constant relaxation time, on r²SCAN's bands with spin–orbit coupling", "program": "The DFT code and BoltzTraP2 26.3.1", "known_error": "In our only tests with gaps over 1 eV in r²SCAN, on three oxides and TiCoSb, whose gaps reach 2.2 eV, it fell short of all 14 measured coefficients, typically by a third."}, "notes": ["BoltzTraP2 interpolated the bands from 348 k-points that symmetry leaves distinct, and misses further points near the edges by about 1 meV.", "Each mass is that of one parabolic band with as many holes and the same conductivity or Seebeck coefficient.", "The values without an axis are for grains of all orientations side by side. In so low a symmetry the axes are the conductivity's principal ones, which are found anew at each doping and temperature.", "While one sign of carrier conducts, the coefficient depends on how the relaxation time changes with energy, and not on its length. The second set of values has scattering in proportion to the density of states, which in doped crystals missed measurements by more, nearly always falling short, and sometimes had the wrong sign.", "The highest power factor is sought among the dopings of 10¹⁷ to 10²¹ per cm³ that give the coefficient the carriers' own sign, and leave the Fermi level within 0.5 eV of the gap.", "Doping only moves the Fermi level in the static crystal's bands, which is crude at 10²¹ per cm³. Phonon drag and polarons are left out, and whether the crystal can be so doped or so heated isn't calculated.", "The remaining notes are on the crystal's structure and ground state.", "With spin–orbit coupling a gap in r²SCAN is usually too narrow, so it needn't be nearer the real one than the gap without."], "structure": {"cell": {"a": 5.472, "b": 7.705, "c": 7.649, "alpha": 101.53, "beta": 92.48, "gamma": 90.76}, "sites": [["Bi", "1a", 0, 0, 0], ["Bi", "1a", 0.0399, 0.4874, 0.9434], ["Bi", "1a", 0.5339, 0.7375, 0.7045], ["In", "1a", 0.5663, 0.2466, 0.6493], ["Ta", "1a", 0.0381, 0.938, 0.5003], ["Ta", "1a", 0.0585, 0.4324, 0.4807], ["Ta", "1a", 0.503, 0.8035, 0.1697], ["Ta", "1a", 0.5316, 0.303, 0.1474], ["O", "1a", 0.1329, 0.675, 0.5012], ["O", "1a", 0.192, 0.8975, 0.2681], ["O", "1a", 0.2404, 0.2465, 0.995], ["O", "1a", 0.2803, 0.8009, 0.9305], ["O", "1a", 0.2771, 0.4327, 0.7117], ["O", "1a", 0.347, 0.0137, 0.6253], ["O", "1a", 0.3628, 0.3231, 0.3829], ["O", "1a", 0.4224, 0.558, 0.1527], ["O", "1a", 0.5867, 0.0624, 0.1553], ["O", "1a", 0.7207, 0.8275, 0.3706], ["O", "1a", 0.7168, 0.2862, 0.9218], ["O", "1a", 0.7372, 0.7479, 0.9792], ["O", "1a", 0.8029, 0.4847, 0.6606], ["O", "1a", 0.8545, 0.4011, 0.2671], ["O", "1a", 0.8653, 0.928, 0.7198], ["O", "1a", 0.9151, 0.1717, 0.5035]], "relaxed_in": "r²SCAN", "starting_structure": "a calculated one from the Materials Project"}, "values": {"net_doping_per_cm3": [1e+18, 1e+19, 1e+20, 1e+21], "seebeck_coefficient_microvolt_per_K": {"300 K": [659, 461, 265, 83], "600 K": [715, 516, 318, 116], "900 K": [739, 540, 342, 138]}, "seebeck_coefficient_with_scattering_by_density_of_states_microvolt_per_K": {"300 K": [611, 413, 219, 45], "600 K": [680, 481, 283, 87], "900 K": [714, 516, 317, 117]}, "seebeck_coefficient_by_axis_microvolt_per_K": {"best conducting": {"300 K": [654, 456, 259, 78], "600 K": [710, 511, 313, 111], "900 K": [733, 535, 336, 132]}, "second": {"300 K": [664, 465, 268, 84], "600 K": [718, 519, 321, 120], "900 K": [744, 545, 346, 144]}, "third": {"300 K": [706, 508, 313, 113], "600 K": [747, 549, 350, 142], "900 K": [764, 566, 367, 162]}}, "conductivity_over_relaxation_time_1e18_per_ohm_m_s": {"300 K": [0.01, 0.1, 0.99, 8.0], "600 K": [0.0071, 0.071, 0.69, 5.6], "900 K": [0.005, 0.05, 0.49, 4.0]}, "conductivity_over_relaxation_time_by_axis_1e18_per_ohm_m_s": {"best conducting": {"300 K": [0.021, 0.21, 2.0, 15], "600 K": [0.014, 0.14, 1.4, 11], "900 K": [0.0095, 0.095, 0.93, 7.5]}, "second": {"300 K": [0.0081, 0.081, 0.8, 6.7], "600 K": [0.0058, 0.058, 0.57, 4.7], "900 K": [0.0042, 0.042, 0.41, 3.4]}, "third": {"300 K": [0.0017, 0.017, 0.17, 1.9], "600 K": [0.0016, 0.016, 0.16, 1.5], "900 K": [0.0013, 0.013, 0.13, 1.2]}}, "fermi_level_below_the_valence_band_top_eV": {"300 K": [-0.14, -0.08, -0.02, 0.08], "600 K": [-0.33, -0.22, -0.09, 0.05], "900 K": [-0.55, -0.37, -0.19, 0.01]}, "conductivity_mass_in_electron_masses": {"300 K": [2.8, 2.8, 2.8, 3.5], "600 K": [4.0, 4.0, 4.1, 5.0], "900 K": [5.6, 5.6, 5.7, 7.0]}, "seebeck_mass_in_electron_masses": {"300 K": [3.6, 3.6, 3.6, 2.9], "600 K": [2.8, 2.8, 2.7, 2.2], "900 K": [2.2, 2.2, 2.2, 1.8]}, "highest_power_factor_over_relaxation_time_1e10_W_per_m_K2_s": {"300 K": 8.7, "600 K": 10, "900 K": 9.1}, "doping_at_that_power_factor_per_cm3": {"300 K": 3e+20, "600 K": 4e+20, "900 K": 5e+20}, "seebeck_coefficient_at_that_power_factor_microvolt_per_K": {"300 K": 170, "600 K": 191, "900 K": 201}, "gap_of_these_bands_eV": 3.11}, "ground_state": {"method": "r²SCAN", "program": "dft", "energy_above_hull_meV_per_atom": 29, "magnetic_order": "none"}, "notes_on_the_results": {"notes": ["The bands have a gap of 3.11 eV, against a gap of 3.37 eV without spin–orbit coupling.", "Within 0.3 eV of their top, the valence bands have maxima at the zone-boundary point k = (0, 0, 0.5) (one valley), at the zone-boundary point k = (0.5, 0, 0) (one valley, 0.04 eV lower) and at a point near k = (−0.22, 0.06, 0.13) (2 valleys, in one spin–orbit branch, 0.30 eV lower). Here k is in the reciprocal axes of the conventional cell. Valleys with a barrier of under 15 meV between them count as one. Where the coupling parts the spins, a valley that is named for a point may lie beside it.", "The remaining notes are on the crystal's structure and ground state.", "Without spin–orbit coupling, a wide gap in r²SCAN of an oxide of Bi is typically within about 10% of the measured edge of absorption."]}, "run_times": {"this_property": ["r²SCAN+SOC single point with band energies, 4 runs (24 atoms, 36 k-points): from 59 s (bands at 14 k-points) to 3.6 min (bands at 153 k-points) on 16 vCPUs (Intel Xeon), summing to 9.9 min.", "BoltzTraP2, band interpolation and Boltzmann transport (24 atoms, 30 bands, 348 irreducible k-points): 10 s on 4 vCPUs (AMD EPYC).", "BoltzTraP2, band interpolation and search for valleys (24 atoms, 30 bands, 348 irreducible k-points): 4 s on 4 vCPUs (AMD EPYC).", "Together these used 2.7 vCPU-hours."]}}